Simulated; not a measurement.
{"formula": "AgAu3Ga2", "space_group": "C2/c", "property": "optical response and colour of a metal", "method": {"name": "r²SCAN", "program": "dft", "known_error": "In our tests on 21 metals, its reflectance near 633 nm missed the measured one by 4 percentage points in the median, but by 19 to 28 in copper, TiN and AuAl₂, and in an earlier test by 38 in VN."}, "notes": ["The spectrum is that of independent particles, without local fields or spin–orbit coupling. The free electrons' damping isn't calculated, but taken as 0.1 eV. The transitions between bands are smeared by 0.1 eV, and their lifetimes, which would smooth peaks and dips, are left out.", "A reflectance is a flat surface's at normal incidence, and the colour is that of its mirror reflection in daylight. They and ε are means over polarisations. The film is free-standing and has that mean ε, and the sunlight is AM1.5G. The sphere is far smaller than the wavelength, and a value for a range is a mean over photon energy.", "r²SCAN puts the filled d bands of Au too high, so any transitions from them begin too low, in a true metal by some tenths of an eV.", "The lowest plasmon is taken as the first energy at which ε₁ rises through zero with an ε₂ under 2, or under 5 if that zero is sharp."], "structure": {"cell": {"a": 9.466, "b": 10.201, "c": 5.039, "beta": 118.13}, "sites": [["Ag", "4e", 0, 0.071, 0.25], ["Au", "4e", 0, 0.7877, 0.25], ["Au", "8f", 0.1727, 0.4257, 0.663], ["Ga", "8f", 0.219, 0.3257, 0.2338]], "relaxed_in": "r²SCAN", "starting_structure": "a calculated one from the Alexandria database"}, "values": {"unscreened_plasma_energy_of_free_electrons_eV": 5.83, "least_unscreened_plasma_energy_over_polarisations_eV": 4.84, "polarisation_of_plasmon_and_onset": "in the direction in which the crystal conducts best", "lowest_plasmon_eV": null, "interband_onset_eV": null, "reflectance_percent": {"450 nm": 69, "550 nm": 73, "633 nm": 74, "650 nm": 74}, "permittivity_at_633_nm": {"ε1": -19, "ε2": 25}, "interband_ε2": {"0.5 eV": 80, "0.75 eV": 58, "1 eV": 40, "1.25 eV": 37, "1.5 eV": 36, "2 eV": 23, "3 eV": 8.6, "5 eV": 4.6}, "plasmonic_quality_−ε1/ε2_at_633_nm": 0.74, "colour_CIELAB": {"L*": 89, "a*": 0, "b*": 3, "C*": 3}, "sunlight_absorbed_by_an_opaque_piece_percent": 26, "daylight_through_a_10_nm_film_percent": 19, "width_of_hyperbolic_range_eV": 0.0, "absorption_of_a_small_sphere_in_water_um2_per_um3": {"400 to 700 nm": 14, "700 to 1350 nm": 2.9}, "mean_interband_ε2_from_800_to_2500_nm": 47}, "ground_state": {"method": "r²SCAN", "program": "dft", "energy_above_hull_meV_per_atom": 74, "magnetic_order": "none"}, "notes_on_the_results": {"notes": ["The free electrons' plasma energy is 5.83 eV (6.9 perpendicular to the bc plane, 5.6 along b and 4.8 along c). The plasmon is given for light polarised in the direction in which the crystal conducts best. That polarisation's ε₁ first rises through zero at 10.54 eV, but with an ε₂ of 2.1 that is too damped to count as a plasmon. With such a loss a zero counts only if its width is under a fifth of its energy, and this one's width is more than that energy. That polarisation has no plasmon up to 22 eV.", "For light polarised in the direction in which the crystal conducts best, the ε₂ of the transitions between bands is already over 1 at 0.3 eV, the lowest energy that is looked at, so no onset is given.", "At 633 nm, depending on the polarisation, the reflectance runs from 72 to 78%, a contrast of 6 points.", "The absorption of a small sphere of it in water has no strong, clear peak between 0.5 and 5 eV, but rises to 101 μm² per μm³ by 5 eV. The sphere's plasmon needs ε₁ near −3.5 and a small ε₂.", "From 1.04 eV to 1.48 eV, ε₁ is negative for one polarisation and positive for another. But to count as hyperbolic it has to be larger in size than ε₂ in both, and no such range is 0.05 eV wide. Within that stretch it comes nearest at 1.24 eV, where ε is −42 + 30i nearly perpendicular to the bc plane and 8.4 + 42i at 7° from c."]}, "run_times": {"this_property": ["r²SCAN single point with independent-particle optics (12 atoms, 288 k-points, 144-point k-mesh for the optics, 168 bands, k·p interpolation between the k-points): 93 s on 16 vCPUs (Intel Xeon)."]}}